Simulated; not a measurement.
{"formula": "FeSO4", "space_group": "Cmcm", "property": "Raman spectrum", "method": {"name": "harmonic modes at Γ, from force constants by displacements in r²SCAN+U", "program": "The DFT code, with our own scripts for the modes and their symmetries", "known_error": "In our tests on 11 magnets with a gap, ten of them with a U, half of 62 measured Raman lines were met within 1.2%, and nine in ten within 3.8%."}, "notes": ["Only a few kinds of bond are examined in naming a mode's motion, so it may also stretch others.", "Scattering by magnons is left out.", "The remaining notes are on the crystal's structure and ground state.", "In our tests on oxides, the gap in r²SCAN with a U missed measured ones by 0.5 eV on average, and was about as often too wide as too narrow.", "r²SCAN+U can choose the wrong magnetic order, or give one to a crystal that really has none."], "values": {"lines_allowed_by_symmetry": 15, "strongest_line_cm-1": null, "strongest_line_percent_of_area": null, "strongest_line_efficiency_1e-9_per_cm_per_sr": null, "total_efficiency_1e-9_per_cm_per_sr": null, "lines": [{"frequency_cm-1": 137, "symmetry": "B3g", "kinetic_energy_and_motion": "O 71%, S 29%; shifts SO₄ groups"}, {"frequency_cm-1": 145, "symmetry": "B1g", "kinetic_energy_and_motion": "O 94%; turns SO₄ groups"}, {"frequency_cm-1": 201, "symmetry": "Ag", "kinetic_energy_and_motion": "O 70%, S 30%; shifts SO₄ groups"}, {"frequency_cm-1": 217, "symmetry": "B1g", "kinetic_energy_and_motion": "O 76%, S 24%; shifts SO₄ groups"}, {"frequency_cm-1": 263, "symmetry": "B2g", "kinetic_energy_and_motion": "O 100%; turns SO₄ groups"}, {"frequency_cm-1": 328, "symmetry": "B3g", "kinetic_energy_and_motion": "O 90%; turns SO₄ groups"}, {"frequency_cm-1": 444, "symmetry": "Ag", "kinetic_energy_and_motion": "O 100%; bends SO₄ groups"}, {"frequency_cm-1": 479, "symmetry": "B2g", "kinetic_energy_and_motion": "O 100%; bends SO₄ groups"}, {"frequency_cm-1": 587, "symmetry": "Ag", "kinetic_energy_and_motion": "O 74%, S 26%; bends SO₄ groups"}, {"frequency_cm-1": 590, "symmetry": "B1g", "kinetic_energy_and_motion": "O 74%, S 26%; bends SO₄ groups"}, {"frequency_cm-1": 671, "symmetry": "B3g", "kinetic_energy_and_motion": "O 82%, S 18%; bends SO₄ groups"}, {"frequency_cm-1": 987, "symmetry": "Ag", "kinetic_energy_and_motion": "O 89%; stretches S–O"}, {"frequency_cm-1": 1009, "symmetry": "B1g", "kinetic_energy_and_motion": "O 56%, S 44%; stretches S–O antisymmetrically"}, {"frequency_cm-1": 1097, "symmetry": "Ag", "kinetic_energy_and_motion": "O 66%, S 34%; stretches S–O antisymmetrically"}, {"frequency_cm-1": 1222, "symmetry": "B3g", "kinetic_energy_and_motion": "O 56%, S 44%; stretches S–O antisymmetrically"}], "optical_modes_by_where_symmetry_allows_them": {"Raman": "5Ag + 4B1g + 2B2g + 4B3g", "infrared": "5B1u + 6B2u + 4B3u", "neither Raman nor infrared": "3Au"}}, "structure": {"cell": {"a": 5.274, "b": 8.015, "c": 6.606}, "sites": [["Fe", "4a", 0, 0, 0], ["S", "4c", 0, 0.349, 0.25], ["O", "8f", 0, 0.2483, 0.0651], ["O", "8g", 0.2312, 0.4571, 0.25]], "relaxed_in": "r²SCAN+U (U = 2.5 eV on Fe)", "starting_structure": "a calculated one from the Materials Project"}, "ground_state": {"method": "r²SCAN+U", "program": "dft", "energy_above_hull_meV_per_atom": 0, "magnetic_order": "antiferromagnetic"}, "notes_on_the_results": {"notes": ["The lines' areas aren't calculated. The DFT code gives a magnet's only in a GGA, and in PBEsol without a U this one has no gap, or almost none.", "A separate calculation of its harmonic spectrum, by frozen waves, found no imaginary mode at its own wavevectors."]}, "run_times": {"this_property": ["r²SCAN+U finite-difference Γ-point phonons with their ground state (24 atoms, 36 k-points, spin-polarised): 12 min on 16 vCPUs (AMD EPYC).", "PBEsol single point (24 atoms, 36 k-points, spin-polarised): 11 s on 4 vCPUs (AMD EPYC).", "Together these used 3.3 vCPU-hours."]}}